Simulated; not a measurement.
{"formula": "K3Ce2ErS6", "space_group": "C2/m", "property": "magnetic ground state among collinear orders", "method": {"name": "r²SCAN+rVV10", "program": "our DFT code", "known_error": "On compounds of Ce, Yb and the actinides in our tests, it told rightly whether a magnet has a net moment or is an antiferromagnet in 29 of 41, and gave moments to 30 of 43 that have no magnetic order. Its competing phases and elements may have used any of our builds. Put on one zero, their energies agreed within 0.13 meV per atom in nine of ten, but about one magnetic run in fifty ended in another state."}, "notes": ["The moments are spins alone, and a site's is that within a sphere whose radius is about 0.4 of its atom's shortest bond.", "Er is calculated as trivalent, with its 4f electrons held in the core, so their moment and levels are left out. Its PAW file is pslibrary's, regenerated with an added f projector that was set by agreement with VASP.", "r²SCAN leaves the 4f electron of trivalent Ce at the Fermi level, which can make an insulator a metal. A partly filled 4f shell has several states in r²SCAN, and a calculation can end in one that is up to 0.1 eV per atom above the lowest.", "Beside the open 4f shell of trivalent Ce, Eu or Yb, the gap in r²SCAN+rVV10 usually opens at the 4f levels, and was 4 to 8 times too narrow in our tests on five oxides.", "The moment on Ce is the spin alone, without the orbital moment, which opposes the spin and is usually larger."], "caution": "Some of these results are doubtful; see the notes after them.", "structure": {"cell": {"a": 7.169, "b": 12.417, "c": 7.644, "beta": 108.24}, "sites": [["K", "2a", 0, 0, 0], ["K", "4g", 0, 0.332, 0], ["Ce", "4h", 0, 0.1665, 0.5], ["Er", "2d", 0, 0.5, 0.5], ["S", "4i", 0.2482, 0, 0.7073], ["S", "8j", 0.2296, 0.3395, 0.7072]], "relaxed_in": "r²SCAN+rVV10", "starting_structure": "a calculated one from the Alexandria database"}, "values": {"magnetic_order_without_the_4f_moments_of_Er": "ferromagnetic", "kind_of_order_is_decided_in_this_method": false, "net_moment_without_the_4f_moments_of_Er_μB_per_formula_unit": 2.0, "magnetisation_without_the_4f_moments_of_Er_T": 0.072, "site_moments_without_the_4f_moments_of_Er_μB": {"Ce": 0.99}, "list_of_orders": [{"order": "spins opposed in all of the Ce–Ce pairs at 4.14 Å and all at 7.64 Å", "energy_meV_per_magnetic_atom": -1.9}, {"order": "spins opposed in 1/3 of the Ce–Ce pairs at 4.14 Å and none at 7.64 Å", "energy_meV_per_magnetic_atom": -1.6}, {"order": "spins opposed in 1/3 of the Ce–Ce pairs at 4.14 Å and all at 7.64 Å", "energy_meV_per_magnetic_atom": -1.6}, {"order": "spins opposed in 2/3 of the Ce–Ce pairs at 4.14 Å and none at 7.64 Å", "energy_meV_per_magnetic_atom": -1.6}, {"order": "parallel spins", "energy_meV_per_magnetic_atom": 0}]}, "ground_state": {"method": "r²SCAN+rVV10", "program": "our DFT code", "energy_above_hull_meV_per_atom": 7}, "notes_on_the_results": {"notes": ["By their coarse meshes of k-points, the list's energies can be several meV off.", "The magnetic order is undecided, since the lowest states are too close to rank with confidence. One of them has opposed spins and no net moment, and the values are for another.", "This is the lowest state found from 13 collinear starts. The list's distances and energies, per Ce, are from rougher runs with fewer k-points, on the structure relaxed from parallel spins. With the full k-points, and relaxed only where that promised a gain, the best other state lies within 0.1 meV per Ce of it. The gap depends on the order: in r²SCAN+rVV10 and on the same k-points, another state, with opposed spins and no net moment, has a gap that is 0.11 eV wider. The list leaves out further states, from −1.6 up."]}}